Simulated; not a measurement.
{"formula": "Ba2InAl4Ge3", "space_group": "P-4m2", "property": "Bader charges", "method": {"name": "r²SCAN, with Bader's analysis of the density", "program": "our DFT code", "known_error": "In our tests on over 100 crystals, our DFT code's and VASP's mean charges of an element differed by 0.01 e in the median, and by about 0.3 e at most, in perchlorates, where our DFT code's match a calculation with all the electrons."}, "notes": ["Sites are numbered by element in the order of the structure's list, and are given only where an element's atoms differ by 0.05 e or more.", "A Bader charge is not an oxidation state: in a salt it's usually smaller, and in an alloy it also counts how the atoms share the space.", "Our own script averages the atoms' charges, and gives any maximum of the density on a bond between two like atoms of a non-metal or metalloid to those atoms.", "Electrons between the atoms, as in an electride, count as an atom's unless the density has a maximum there."], "values": {"mean_charges_e": {"Ba": 1.22, "In": -0.97, "Al": 0.93, "Ge": -1.73}, "charges_of_unlike_sites_e": {"Ge1": -1.32, "Ge2": -1.94}, "mean_basin_volumes_Å3": {"Ba": 26.7, "In": 29.6, "Al": 15.1, "Ge": 32.2}}, "structure": {"cell": {"a": 4.823, "c": 10.325}, "sites": [["Ba", "2g", 0, 0.5, 0.2484], ["In", "1a", 0, 0, 0], ["Al", "1c", 0.5, 0.5, 0.5], ["Al", "1d", 0, 0, 0.5], ["Al", "2g", 0, 0.5, 0.8716], ["Ge", "1b", 0.5, 0.5, 0], ["Ge", "2g", 0, 0.5, 0.6169]], "relaxed_in": "r²SCAN", "starting_structure": "a calculated one from the Alexandria database"}, "ground_state": {"method": "r²SCAN", "program": "our DFT code", "energy_above_hull_meV_per_atom": 130, "magnetic_order": "none"}, "run_times": {"this_property": ["Our DFT code, r²SCAN single point with Bader charges (10 atoms, 384 k-points): 30 s on 4 vCPUs (Intel Xeon)."]}}